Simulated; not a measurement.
{"formula": "La2InO2", "space_group": "I4/mmm", "property": "Bader charges", "method": {"name": "r²SCAN, with Bader's analysis of the density", "program": "our DFT code", "known_error": "In our tests on over 100 crystals, our DFT code's and VASP's mean charges of an element differed by 0.01 e in the median, and by about 0.3 e at most, in perchlorates, where our DFT code's match a calculation with all the electrons."}, "notes": ["A Bader charge is not an oxidation state: in a salt it's usually smaller, and in an alloy it also counts how the atoms share the space.", "Our own script averages the atoms' charges, and gives any maximum of the density on a bond between two like atoms of a non-metal or metalloid to those atoms.", "The remaining notes are on the crystal's structure and ground state.", "r²SCAN can choose the wrong magnetic order, or give one to a crystal that really has none."], "caution": "The crystal's structure or ground state is in some doubt; see the notes after the results.", "values": {"mean_charges_e": {"La": 1.92, "In": -1.1, "O": -1.37}, "mean_basin_volumes_Å3": {"La": 22.0, "In": 46.6, "O": 14.2}}, "structure": {"cell": {"a": 4.119, "c": 14.016}, "sites": [["La", "4e", 0, 0, 0.3352], ["In", "2a", 0, 0, 0], ["O", "4d", 0, 0.5, 0.25]], "relaxed_in": "r²SCAN", "starting_structure": "a calculated one from the Alexandria database"}, "ground_state": {"method": "r²SCAN", "program": "our DFT code", "energy_above_hull_meV_per_atom": 20, "magnetic_order": "antiferromagnetic"}, "notes_on_the_results": {"notes": ["The remaining notes are on the crystal's structure and ground state.", "In r²SCAN, a gap as narrow as this crystal's is often half the real one, or less."]}, "run_times": {"this_property": ["Our DFT code, r²SCAN single point with Bader charges (10 atoms, 160 k-points, spin-polarised): 65 s on 4 vCPUs (AMD EPYC)."]}}